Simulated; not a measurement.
{"formula": "MnFe15", "space_group": "Pm-3m", "property": "electric field gradients and quadrupole couplings", "method": {"name": "r²SCAN", "program": "dft", "known_error": "In our tests on 74 crystals, none a known magnet or with a U, 83 quadrupole couplings lay typically 10% from the measured ones, but small ones can be far off, and in four salts with nearly degenerate d orbitals Fe's Mössbauer splittings were mostly 1.6 to 3 times too large."}, "notes": ["The gradients are for atoms at rest. Vzz is the tensor's principal value of largest size. A site's number counts its element's sites in the structure's order.", "The gradients are those of the magnetic state, whose order, uneven filling of the orbitals or slight distortion can give a site a gradient or an asymmetry that the structure's symmetry forbids. Where it makes a site's atoms differ, the largest is given.", "The remaining notes are on the crystal's structure and ground state.", "r²SCAN puts the magnetic metals Cr, Fe and Co too low in energy beside many of their compounds, so one that has been made can seem unstable, most of all where that element is among its competing phases.", "r²SCAN can give a metal moments that are too large, or that the real one lacks, and can choose the wrong order."], "values": {"sites": {"Mn": {"Vzz_1e21_V_per_m2": 0.0}, "Fe1": {"Vzz_1e21_V_per_m2": 0.0}, "Fe2": {"Vzz_1e21_V_per_m2": 0.71, "asymmetry": 0.0, "Vzz_axis": "along ⟨100⟩"}, "Fe3": {"Vzz_1e21_V_per_m2": 4.51, "asymmetry": 0.0, "Vzz_axis": "along ⟨100⟩"}, "Fe4": {"Vzz_1e21_V_per_m2": 3.16, "asymmetry": 0.0, "Vzz_axis": "along ⟨111⟩ (along its bonds to Fe and Mn)"}}}, "structure": {"cell": {"a": 5.732}, "sites": [["Mn", "1a", 0, 0, 0], ["Fe", "1b", 0.5, 0.5, 0.5], ["Fe", "3c", 0, 0.5, 0.5], ["Fe", "3d", 0.5, 0, 0], ["Fe", "8g", 0.2528, 0.2528, 0.2528]], "relaxed_in": "r²SCAN", "starting_structure": "a guess, made by putting other elements into another crystal's structure, and relaxing or resizing it with learned potentials"}, "ground_state": {"method": "r²SCAN", "program": "dft", "energy_above_hull_meV_per_atom": 25, "magnetic_order": "ferrimagnetic"}, "notes_on_the_results": {"notes": ["By Löwdin's projections, Fe2's d orbitals hold 6.77 electrons, and dxy + dx²−y² − (dxz + dyz)/2 − dz² is +0.01, with z along the axis of Vzz; Fe3's d orbitals hold 6.82 electrons, and dxy + dx²−y² − (dxz + dyz)/2 − dz² is +0.06, with z along the axis of Vzz; Fe4's d orbitals hold 6.77 electrons, and dxy + dx²−y² − (dxz + dyz)/2 − dz² is +0.10, with z along the axis of Vzz. These counts move charge from anions to cations, so they compare only between sites with like neighbours, and to about 0.03 electron. A positive imbalance makes Vzz more positive, but uneven p orbitals, which aren't counted, often outweigh it."]}, "run_times": {"this_property": ["r²SCAN single point with electric field gradients, 2 runs (16 atoms, spin-polarised): 23 s (500 k-points) and 47 s (11×11×11 k-mesh) on 16 vCPUs (AMD EPYC).", "r²SCAN single point (16 atoms, 1,024 k-points, spin-polarised): 45 s on 16 vCPUs (AMD EPYC).", "Together these used 31 vCPU-minutes."]}}